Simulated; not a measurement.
{"formula": "Mg0.625Zn0.375SiP2", "space_group": "I-42d", "property": "random alloy", "of": {"alloy": "Mg1-xZnxSiP2", "x": 0.375}, "method": {"name": "r²SCAN on a special quasirandom cell of 128 atoms, at 0 K and without the entropy of mixing; the gap is HSE06's without spin–orbit coupling, self-consistent on one k-point, plus what a dense mesh adds in the end members, and with degenerate band edges averaged", "program": "The DFT code, and icet 4.0 for the arrangement", "known_error": "In our tests on 14 alloys of tetrahedral semiconductors, the gap (with spin–orbit coupling, where that was calculated) was on average 0.2 eV narrower than the measured one (mostly at low temperature); outside the nitrides the bowing was on average 0.1 eV off, and usually too small; and six alloys' interaction parameters lay on average 0.03 eV from those fitted to phase diagrams, usually above."}, "notes": ["A point with no name holds a band edge of an end member, and in the alloy may lie on a valley's slope.", "The distances are means over each shared site's 4 nearest atoms.", "The formation energy is relative to hcp Mg, hcp Zn, diamond Si and black P (measured enthalpies usually start from red P or else from white P, which lies higher).", "Coordinates of k are in the reciprocal axes of the conventional cell."], "structure": {"cell": {"a": 5.571, "c": 10.382}, "sites": [[{"Mg": 0.625, "Zn": 0.375}, "4a", 0, 0, 0], ["Si", "4b", 0, 0, 0.5], ["P", "8d", 0.283, 0.25, 0.125]], "relaxed_in": "r²SCAN", "starting_structure": "one between the relaxed MgSiP2 and ZnSiP2, both begun in the structure of MgSiP2, which is a calculated one from the Open Quantum Materials Database"}, "values": {"band_gap_eV": 2.01, "band_gap_with_spin_orbit_eV": 2.01, "gap_type": "direct", "valence_top_at": "Γ", "conduction_bottom_at": "Γ", "gaps_to_the_conduction_edge_at_other_points_eV": {"near k = (0.1, 0, 1)": 2.33}, "bowing_at_this_x_eV": -0.08, "end_members_gaps_in_this_structure_eV": {"MgSiP2": 2.0, "ZnSiP2": 1.98}, "mixing_energy_meV_per_atom": 11.8, "interaction_parameter_eV_per_shared_site": 0.201, "formation_energy_eV_per_atom": -0.469, "density_g_per_cm3": 2.67, "volume_Å3_per_atom": 20.14, "volume_above_vegards_law_percent": 0.1, "mean_nearest_neighbour_distances_Å": {"Mg–P": 2.51, "Zn–P": 2.4}}, "ground_state": {"method": "r²SCAN", "program": "dft", "energy_above_hull_meV_per_atom": 12}, "notes_on_the_results": {"notes": ["The structure is the supercell's average, in MgSiP2's symmetry, and the atoms lie up to 0.14 Å from its sites. A learned potential took the relaxation's first steps, and DFT finished it."]}, "run_times": {"this_property": ["r²SCAN single point, 2 runs (8 atoms): 9 s (245 k-points) and 12 s (75 k-points, spin-polarised) on 4 vCPUs (Intel Xeon).", "r²SCAN relaxation (8 atoms, 75 k-points, 5 steps): 9 s on 4 vCPUs (Intel Xeon 6975P-C).", "r²SCAN single point with band energies, 2 runs (8 atoms, 75 k-points): 7 s (bands at 3 k-points) and 12 s (bands at 59 k-points) on 4 vCPUs (Intel Xeon).", "The learned potential PET-MAD, first guess at the structure, which DFT may not use (8 atoms): 14 s on 4 vCPUs (AMD EPYC).", "r²SCAN single point, 5 runs (8 atoms): from 6 s (75 k-points, spin-polarised) to 10 s (128 k-points) on 4 vCPUs (AMD EPYC), summing to 40 s.", "r²SCAN relaxation, 3 runs (8 atoms): from 6 s (36 k-points, 2 steps) to 10 s (36 k-points, 5 steps) on 4 vCPUs (AMD EPYC), summing to 25 s.", "r²SCAN relaxation (128 atoms, 2×2×2 k-mesh, 5 steps): 96 s on 16 vCPUs (AMD EPYC).", "r²SCAN single point with band energies, 4 runs (8 atoms): from 5 s (75 k-points, bands at 11 k-points) to 9 s (75 k-points, bands at 61 k-points) on 4 vCPUs (AMD EPYC), summing to 27 s.", "r²SCAN single point with band energies (128 atoms, 1 k-point, bands at 9 k-points): 76 s on 16 vCPUs (AMD EPYC).", "The learned potential PET-MAD, relaxations of the shaken end members, with the choice of their supercell (128 atoms): 1.8 min on 4 vCPUs (AMD EPYC).", "HSE06 single point with band energies, 4 runs (8 atoms, bands at 5 k-points): from 11 s (75 k-points) to 13 s (16 k-points) on 16 vCPUs (AMD EPYC), summing to 49 s.", "icet and the learned potential PET-MAD, search for a special quasirandom structure, and its relaxation to start DFT from (128 atoms): 95 s on 4 vCPUs (AMD EPYC).", "r²SCAN+SOC single point with band energies, 2 runs (8 atoms, 16 k-points, bands at 5 k-points): 10 to 12 s each on 4 vCPUs (AMD EPYC).", "HSE06 single point with unfolded bands (128 atoms, 1 k-point, bands at 3 k-points): 17 min on 32 vCPUs (AMD EPYC).", "Together these used 10 vCPU-hours.", "Its runs, timed or not, include those on its pure end members."]}}